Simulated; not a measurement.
{"fragment": "CH3C(O)2CHC(CH3)O", "formula": "C5H7O3", "face": "Cu(111)", "about": "Part of a network of reactions for the thermal atomic layer deposition of Cu on itself. The slab was cut from the crystal at rev-vdW-DF2's lattice (a = 3.608 Å), and is 6.2 Å thick, with its lowest 50% of atoms held. In rev-vdW-DF2's tests of this slab with Cl, CO and an adatom, a finer k-mesh than the energies' moved an energy of adsorption by up to 0.02 eV (1.4%), a wider cell (where the site was the same) by 0.03 eV (2.2%), and more held layers by 0.04 eV (3.0%), where the percentages are of those energies' mean size.", "method": "Plane-wave PAW DFT. rev-vdW-DF2 made the structures and vibrations, from starts that learned potentials proposed, and r²SCAN+rVV10, optB88-vdW and RPBE are single points on those structures. optB88-vdW is close kin to rev-vdW-DF2, so their agreement shows little, and RPBE has no dispersion, so it binds large fragments too weakly. A star marks what is adsorbed. Each fragment is alone in its cell on a clean face, where a film that grows is crowded and rough. Energies are electronic, with no zero-point energy unless they say so. The slab is Cu64, with its lowest 32 atoms held, in a cell of 0.90 nm² by 25 Å, with a dipole correction. Its k-mesh is 2×2 shifted for structures and 4×4 shifted for energies, which are extrapolated from a Gaussian smearing of 0.2 eV. Each energy had a search for lower electronic states. rev-vdW-DF2's also tested for a magnet, and the other methods have spin only where it found one. Free molecules and solids were relaxed in rev-vdW-DF2 too, in cells and meshes of their own, and each method has one cutoff for them and the slab. Atoms count as bonded within 1.22 times the sum of their covalent radii plus 0.1 Å, and hollows of different stacking aren't told apart. Wavenumbers are with the slab held still, so by the reduced mass the stretch of a bond to one of its atoms is too low, by up to about half where that atom is much the lighter.", "search": "The learned potential PET-MAD relaxed 112 starts, which were made by docking it at random sites. It then tried 96 changes to the lowest. Another learned potential relaxed 144 more starts. DFT relaxed 5 of the proposed structures.", "known_errors": ["Against 9 binding energies of H, O and small molecules on Ru, Rh and Ir, derived from measurements, the mean absolute error was 0.33 eV (29% of the mean size) in rev-vdW-DF2, 0.49 (43%) in r²SCAN+rVV10, 0.33 (29%) in optB88-vdW and 0.29 (25%) in RPBE. In rev-vdW-DF2, all of them were too strong. RPBE's error is mostly that of NH₃ and two alkanes, which it binds too weakly or not at all. In rev-vdW-DF2, 7 differences between them of over 0.2 eV (0.61 on average) were 25% off, and 100% had the right sign. So rev-vdW-DF2 missed our pass mark (0.2 eV and 25%, with differences under 50% off and 85% right in sign). Trends between faces are barely tested. No measured case had a halogen, a precursor or a large ligand, or was on Mo or a compound.", "A random 75 early fragments were searched again, about three times as hard and from another seed. In rev-vdW-DF2 that found a state over 0.1 eV lower (3% of a mean formation energy) in 6 of them, by at most 0.8 eV. The larger ones among them had had about 50 to 65 starts on PET-MAD, where later ones have 112."], "first_starts_that_became_something_else_on_PET-MAD": {"acac* + O*": 8, "cyclo[C(CH3)(O)CH(C(CH3)(O))O]*": 7, "CH3C(CH)O* + CH3C(O)O*": 4, "CH3C(O)CH(O)C(CH3)O*": 1, "others": 2}, "formation_energy_eV": {"reaction": "5 CH4(g) + 3 H2O(g) → CH3C(O)2CHC(CH3)O* + 9.5 H2(g)", "rev-vdW-DF2": 5.99, "r²SCAN+rVV10": 6.05, "optB88-vdW": 5.69, "RPBE": 8.75, "range": "3.06 eV, 46% of their mean size (0.36 eV without RPBE)", "signs": "agree"}, "in_rev-vdW-DF2": {"bonded": "O to 3 Cu; O to 2 Cu (×2)", "bonds_to_the_slab_Å": {"O6–Cu(s)": [1.99, 2.04, 2.16], "O14–Cu(s)": [1.96, 2.04], "O15–Cu(s)": [1.97, 2.04]}, "own_bonds_Å": {"C1–C5": 1.5, "C5–O6": 1.36, "C5–C7": 1.35, "C7–C9": 1.51, "C9–C10": 1.53, "C9–O14": 1.43, "C9–O15": 1.45}, "bader_charge_e": -1.66, "bader_charges_e": {"C1": 0.03, "C5": 0.51, "O6": -1.13, "C7": -0.01, "C9": 0.91, "C10": 0.03, "O14": -1.04, "O15": -1.03}, "work_function_eV": {"clean": 5.02, "with_it": 4.55}, "d_band_centre_of_the_bonded_atoms_when_clean_eV": -2.44, "largest_move_of_a_slab_atom_Å": 0.14, "wavenumbers_cm-1": "53 66 111 141 152 193 211 237 250 277 302 348 409 419 489 501 543 602 644 712 770 800 878 939 1004 1019 1028 1046 1160 1172 1288 1338 1354 1414 1418 1423 1426 1613 2917 2934 2966 3008 3026 3037 3092", "poses_and_their_eV_above_it_on_the_structures_mesh": [["O to 3 Cu; O to 2 Cu (×2)", 0.0], ["O to 2 Cu (×3)", 0.07], ["C to 1 Cu (×2); O to 1 Cu; O to 2 Cu (×2)", 0.13], ["O to 1 Cu; C to 1 Cu; O to 2 Cu (×2)", 0.16]], "structure_Å": "C1 0.00 0.00 3.50; H2 -0.03 -1.09 3.36; H3 0.99 0.34 3.15; H4 -0.10 0.23 4.56; C5 -1.08 0.65 2.69; O6 -1.00 0.38 1.35; C7 -2.05 1.43 3.19; H8 -2.05 1.63 4.26; C9 -3.17 2.07 2.38; C10 -4.23 2.67 3.29; H11 -5.02 3.12 2.67; H12 -4.68 1.89 3.92; H13 -3.79 3.45 3.93; O14 -3.77 1.07 1.55; O15 -2.64 3.13 1.55; Cu(s) 0.19 1.20 -0.01; Cu(s) -1.20 -1.16 0.04; Cu(s) -2.49 1.08 -0.04; Cu(s) -5.08 1.20 0.10; Cu(s) -1.20 3.37 0.14; Cu(s) -3.81 3.47 0.00"}, "run_times": ["a search for a fragment's poses with the learned potential PET-MAD (79 atoms): 639 s on 16 vCPUs (AMD EPYC).", "relaxations with a learned potential, and not DFT (79 atoms): 38 s on one shared H100.", "rev-vdW-DF2 relaxation of a slab, 6 runs (64 to 79 atoms): 33 to 293 s each on 16 vCPUs (AMD EPYC, Intel Xeon).", "rev-vdW-DF2 single point on a slab, with a search for lower electronic states, 3 runs (64 to 79 atoms): 22 to 582 s each on 16 vCPUs (AMD EPYC, Intel Xeon).", "r²SCAN+rVV10 single point on a slab, with a search for lower electronic states, 2 runs (64 to 79 atoms): 210 to 269 s each on 16 vCPUs (AMD EPYC).", "optB88-vdW single point on a slab, with a search for lower electronic states, 2 runs (64 to 79 atoms): 73 to 92 s each on 16 vCPUs (AMD EPYC, Intel Xeon).", "RPBE single point on a slab, with a search for lower electronic states, 2 runs (64 to 79 atoms): 50 to 83 s each on 16 vCPUs (AMD EPYC, Intel Xeon).", "rev-vdW-DF2 force constants of an adsorbate by finite differences in the DFT code, 3 runs (79 atoms): 563 to 892 s each on 16 vCPUs (AMD EPYC, Intel Xeon)."]}